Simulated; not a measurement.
{"step": "the N vacancy + H₂ → 2 H on its cations, in a cell of charge +1", "site": "a vacancy of N", "place": "6.0 Å into the GaN from interface 2, the N face, (000-1), of GaN under Si₃N₄", "stack": "Si₃N₄ on the polar faces of GaN", "series": ["the reactions of one N vacancy (at N71, a vacancy of N) in a stack of Si₃N₄ on the polar faces of GaN, by the reagent", "the step the N vacancy + H₂ → 2 H on its cations, in a cell of charge +1, at the N vacancy of GaN in a stack of Si₃N₄ on the polar faces of GaN, by its depth at interface 1, the Ga face, (0001), of GaN under Si₃N₄"], "model": "The clean cell has 292 atoms and is 11.5 × 11.5 Å in the plane. It repeats 12 Å of GaN and 11 Å of amorphous Si₃N₄, with no vacuum. In the plane the GaN has r²SCAN's lattice constant (a = 3.184 Å). The film is one small network of about 3.0 g/cm³, which stands in for the glass. 10% of its atoms are H, which its band edges and permittivity leave out. Interface 1 has 13 Ga–N bonds to the film. Interface 2 has seven N–Si bonds to the film, with three threefold N atoms left unbonded to it. Both faces' bonding was chosen by counting electrons, to fill every bond and to offset the crystal's polarisation. In r²SCAN the highest filled level, which lies mostly on N in the film, is 0.4 eV over the channel's valence edge. The cell has one twofold N atom, five fourfold N atoms and one fivefold Si atom. The cell is one of 48 networks that were annealed by switching bonds under a model of springs, with 21 H atoms on chosen sorts of site. The learned potential PET-MAD relaxed the lowest, and r²SCAN chose among eight for a low energy, a clean gap, a small field in the channel and a usual density. The cell was aged until 47 anneals and pushes with PET-MAD proposed nothing that r²SCAN put 0.01 eV lower. r²SCAN then relaxed its atoms and its period. A real interface has many local structures, and this is only one.", "method": "Plane-wave PAW DFT in our DFT code, with waves that fade out about a cutoff of 510 eV and end at 561, the one k-point (¼, ¼, ¼) and 0.01 eV of Gaussian smearing. A model of springs sketched routes for this step, with its possible partners and the sides from which they meet. A learned potential followed those, and proposed 4 routes. The meta-GGA r²SCAN took a single point at each one's top, and relaxed the ends of each, with all atoms free in a fixed lattice. It ran a climbing-image nudged elastic band of five inner images on 1 of them. The screened hybrid HSE06 then relaxed that route's ends and band again. The values in the double range-separated hybrid HISS are single points on HSE06's structures. A charge's periodic images are removed by this study's own solution of Komsa and Pasquarello's model for layered dielectrics. A band edge is the bulk's in the same functional, lined up by the potential in its layer. Every functional's start, top and end were solved with a search for lower electronic states. This is one step at one site of one model, and another mechanism can be lower. The energies have no vibrations, tunnelling or temperature.", "known_errors": "Against 10 measured activation energies of H₂'s reaction with dangling bonds and of the H's loss, with zero-point terms, HSE06 was 0.35 eV off on average (16% of their size). That missed our marks, but beat predicting no change between like cases. The others' mean misses were: HISS 0.36 eV (17%), r²SCAN 0.39 eV (18%). At the Si and Ge of a channel, its barriers counted from H₂ in the gas were on average 0.33 eV too low (21%), and its energies to free an H atom 0.48 eV too high (18%). Some of the measured barriers count from H₂ dissolved in the oxide, which could move that first error by 0.1 eV (6%) either way. Those are all in Si, SiGe, SiC or SiO₂, and no other material's, passivant's or step's energy was checked. In 162 cases drawn at random, a wider search from another seed found a top over 0.1 eV lower in r²SCAN for 11, by up to 1.05 eV (65% of its barrier). In 124 cases, VASP's r²SCAN barrier on the same structures differed by 0.01 eV on average (0.9%).", "notes": ["In HSE06 and r²SCAN the start's H₂ is stretched, so it is bound to the site and not free.", "In HSE06 the start lies under 0.03 eV below the top, and so is hardly a minimum.", "In r²SCAN the program warned that the band's barrier is doubtful.", "In r²SCAN no point of the path is higher than its start, which stands for the top."], "conventions": "The reaction energy is the end's less the start's. Each is this route's own local minimum, with the reactants or the products side by side, and their lowest form can lie well under it. Atoms keep their numbers in the clean stack, but for added ones and the site's own H, which follow those, and z runs across the layers. Each near atom is given in one periodic image, so a bond may cross the cell's edge. An IAO charge is an atom's charge in our DFT code's intrinsic atomic orbitals. This thin cell's gap is wider than the bulk's, so it can hold a carrier on atoms that it would leave in a thick layer.", "bonds_in_HSE06": {"broken": ["Ga56–Ga83", "H293–H294"], "formed": ["Ga56–H294", "Ga83–H294"]}, "barrier_eV": {"HSE06": 0.03, "HISS": 0.04, "r²SCAN": 0.0}, "reverse_barrier_eV": {"HSE06": 1.86, "HISS": 2.08, "r²SCAN": 1.86}, "reaction_energy_eV": {"HSE06": -1.83, "HISS": -2.04, "r²SCAN": -1.86}, "agreement_of_the_functionals": {"spread_of_the_barrier": "0.04 eV, where HSE06's barrier is 0.03 eV", "all_give_the_reaction_energy_one_sign": true}, "paths": {"HSE06": {"distance_along_it_angstrom": [0.0, 0.52, 0.85, 1.17, 1.55, 2.02, 2.18], "uncorrected_energy_eV": [0.0, 0.03, -0.18, -0.85, -1.53, -1.82, -1.83], "lengths_angstrom": {"Ga56–Ga83": [2.79, 2.81, 2.9, 2.99, 3.12, 3.25, 3.27], "Ga56–H293": [3.14, 2.89, 2.88, 2.93, 2.94, 2.78, 2.75], "Ga56–H294": [2.43, 2.18, 1.99, 1.85, 1.76, 1.71, 1.71], "Ga83–H294": [2.52, 2.26, 2.06, 1.9, 1.76, 1.7, 1.7], "Ga84–H293": [1.99, 1.96, 1.9, 1.84, 1.75, 1.73, 1.73], "Ga87–H293": [1.97, 1.86, 1.78, 1.73, 1.7, 1.7, 1.7], "H293–H294": [0.79, 0.88, 1.14, 1.46, 1.77, 1.85, 1.84]}}, "r²SCAN": {"distance_along_it_angstrom": [0.0, 0.4, 0.72, 1.03, 1.44, 1.82, 1.97], "uncorrected_energy_eV": [0.0, -0.02, -0.35, -1.02, -1.64, -1.84, -1.85], "lengths_angstrom": {"Ga56–Ga83": [2.77, 2.82, 2.9, 3.0, 3.14, 3.24, 3.26], "Ga56–H293": [3.02, 2.87, 2.88, 2.93, 2.91, 2.78, 2.74], "Ga56–H294": [2.32, 2.12, 1.95, 1.83, 1.74, 1.7, 1.7], "Ga83–H294": [2.42, 2.2, 2.01, 1.86, 1.73, 1.7, 1.69], "Ga84–H293": [1.97, 1.93, 1.88, 1.81, 1.73, 1.72, 1.72], "Ga87–H293": [1.93, 1.84, 1.77, 1.72, 1.7, 1.69, 1.69], "H293–H294": [0.81, 0.93, 1.22, 1.52, 1.8, 1.85, 1.85]}}}, "hydrogen's_vibrations_in_r²SCAN": {"moving_atoms_with_all_others_held": ["H293", "H294"], "harmonic_modes_per_cm": {"start": [412, 561, 861, 948, 1294, 3075], "top": [412, 561, 861, 948, 1294, 3075], "end": [569, 736, 828, 1303, 1603, 1617]}, "zero_point_energy_to_add_eV": {"barrier": {"H": 0.0, "D": 0.0}, "reverse_barrier": {"H": 0.031, "D": 0.022}, "reaction_energy": {"H": -0.031, "D": -0.022}}}, "rates": {"about": "Estimates as (kT/h) exp(−barrier/kT), with any zero-point term above, and with no entropy or tunnelling. They are for atoms that already lie as at that end, so the supply of a reactant isn't in them. A barrier under 0.15 eV has none, nor has a path with no top between its ends, or an end that is held or that lies over a dip. The isotope ratio is from the harmonic partition functions of the modes above. An error of 0.1 eV is a factor of 18 at 125 °C, and of 6 at 400 °C.", "reverse at 125 °C": {"log10_per_second": {"HSE06": -11.0, "HISS": -13.8}, "spread_in_decades": 2.8}, "reverse at 400 °C": {"log10_per_second": {"HSE06": -1.0, "HISS": -2.7}, "spread_in_decades": 1.7}}, "electrons_in_HSE06": {"gap of GaN, eV": 3.21, "start": {"iao_charges": {"H293": 0.02, "H294": 0.06, "Ga56": 0.55, "Ga87": 0.86, "Ga84": 0.85, "Ga83": 0.56}, "localised orbitals over the valence edge of GaN": [{"eV": 0.42, "spin": "both", "filling": 1.0, "largest_shares": {"N5": 0.19, "Ga83": 0.11, "Ga56": 0.11, "H294": 0.08}}, {"eV": 3.47, "spin": "both", "filling": 0.0, "largest_shares": {"H294": 0.14, "Ga87": 0.12, "Ga84": 0.11, "N73": 0.05}}]}, "top": {"iao_charges": {"H293": -0.07, "H294": 0.07, "Ga56": 0.57, "Ga87": 0.86, "Ga84": 0.86, "Ga83": 0.57}, "localised orbitals over the valence edge of GaN": [{"eV": 0.58, "spin": "both", "filling": 1.0, "largest_shares": {"H294": 0.12, "Ga83": 0.12, "Ga56": 0.11, "N5": 0.11}}, {"eV": 3.47, "spin": "both", "filling": 0.0, "largest_shares": {"H294": 0.15, "Ga84": 0.12, "Ga87": 0.1, "H293": 0.05}}]}, "end": {"iao_charges": {"H293": -0.18, "H294": -0.18, "Ga56": 0.8, "Ga87": 0.8, "Ga84": 0.81, "Ga83": 0.8}, "localised orbitals over the valence edge of GaN": [{"eV": 3.66, "spin": "both", "filling": 0.0, "largest_shares": {"Ga84": 0.05, "H293": 0.05, "H294": 0.04, "Ga87": 0.04}}]}}, "ends_in_HSE06": {"start": [{"atom": "H293", "bonds_angstrom": {"H294": 0.795}}, {"atom": "H294", "bonds_angstrom": {"H293": 0.795}}, {"atom": "Ga56", "bonds_angstrom": {"N38": 1.936, "N42": 1.982, "N39": 1.991, "Ga83": 2.788}, "bond_angles_degrees": [79.8, 103.8, 108.1, 108.3, 124.5, 126.3]}, {"atom": "Ga87", "bonds_angstrom": {"N73": 1.87, "N74": 1.89, "N102": 1.895}, "bond_angles_degrees": [115.1, 116.6, 120.5]}, {"atom": "Ga84", "bonds_angstrom": {"N66": 1.862, "N99": 1.888, "N72": 1.889}, "bond_angles_degrees": [115.4, 117.5, 119.5]}, {"atom": "Ga83", "bonds_angstrom": {"N65": 1.951, "N68": 1.958, "N98": 2.001, "Ga56": 2.788}, "bond_angles_degrees": [94.2, 94.9, 104.4, 105.5, 110.5, 145.1]}], "end": [{"atom": "H293", "bonds_angstrom": {"Ga87": 1.702, "Ga84": 1.73}, "bond_angles_degrees": [158.7]}, {"atom": "H294", "bonds_angstrom": {"Ga83": 1.702, "Ga56": 1.705}, "bond_angles_degrees": [147.5]}, {"atom": "Ga56", "bonds_angstrom": {"H294": 1.705, "N38": 1.895, "N42": 1.92, "N39": 1.923}, "bond_angles_degrees": [89.3, 109.1, 112.2, 114.0, 115.3, 115.9]}, {"atom": "Ga87", "bonds_angstrom": {"H293": 1.702, "N74": 1.903, "N102": 1.906, "N73": 1.936}, "bond_angles_degrees": [93.3, 94.3, 110.4, 113.1, 116.1, 128.2]}, {"atom": "Ga84", "bonds_angstrom": {"H293": 1.73, "N99": 1.899, "N72": 1.901, "N66": 1.925}, "bond_angles_degrees": [91.3, 95.3, 111.0, 113.1, 116.3, 128.3]}, {"atom": "Ga83", "bonds_angstrom": {"H294": 1.702, "N65": 1.903, "N68": 1.904, "N98": 1.928}, "bond_angles_degrees": [94.5, 97.7, 111.3, 113.0, 117.4, 121.7]}]}, "near_atoms_in_HSE06_angstrom": {"start": {"H294": [0.06, 0.31, 0.22], "H293": [0.21, 0.91, 0.71], "Ga87": [2.03, 0.2, 0.45], "Ga84": [-1.75, 1.1, 0.48], "Ga56": [-0.16, -0.55, -2.04], "Ga83": [-0.55, -2.14, 0.22], "N102": [1.69, 0.11, 2.31], "N72": [-1.04, 2.7, -0.24], "N99": [-1.49, 0.86, 2.34], "Ga116": [-0.12, -0.43, 2.89], "N74": [2.14, 1.94, -0.27], "N42": [1.61, 0.06, -2.69], "N98": [-0.55, -2.18, 2.22], "N39": [-1.43, 0.8, -2.76], "N73": [3.04, -1.2, -0.28], "N66": [-3.29, 0.36, -0.27], "Ga79": [0.76, 3.19, 0.38], "N68": [0.77, -3.49, -0.3], "N65": [-2.34, -2.71, -0.32], "N38": [-0.55, -2.25, -2.88], "N94": [0.75, 3.15, 2.33], "Ga117": [-1.04, 2.66, 2.98], "Ga119": [2.1, 1.91, 2.99], "Ga50": [-2.35, -2.73, -2.29], "Ga118": [3.01, -1.19, 2.92], "Ga111": [-3.25, 0.34, 3.03], "Ga90": [3.9, 2.46, 0.38], "Ga77": [-2.38, 3.99, 0.39], "Ga89": [4.82, -0.65, 0.38], "Ga27": [1.62, 0.07, -4.61], "Ga82": [-4.61, 1.67, 0.39], "Ga24": [-1.43, 0.8, -4.7], "Ga78": [-2.78, -4.47, 0.36], "Ga80": [0.32, -5.26, 0.35], "N11": [-0.09, -0.45, -5.32]}, "top, those over 0.1 Å from the start": {"H294": [0.0, 0.0, 0.0], "H293": [0.21, 0.72, 0.47]}, "end, those over 0.1 Å from the start": {"H294": [-0.36, -1.09, -0.72], "H293": [0.1, 0.42, 0.23], "Ga87": [1.78, 0.25, 0.44], "Ga84": [-1.5, 1.03, 0.47], "Ga56": [-0.16, -0.55, -2.33], "Ga83": [-0.63, -2.4, 0.33], "N73": [2.94, -1.14, -0.26], "N66": [-3.16, 0.36, -0.25]}}, "run_times": ["r²SCAN relaxation in our DFT code (292 atoms): 60 s on 16 vCPUs (AMD EPYC).", "r²SCAN single point with a search for lower states in our DFT code, 3 runs (292 to 293 atoms): 124 to 378 s each on 16 vCPUs (AMD EPYC, Intel Xeon).", "sketches of the reaction's routes from a model of springs: 4 s on 2 vCPUs (AMD EPYC).", "searches for saddles and their ends with a learned potential, and not DFT (293 atoms): 31 s on one shared H100.", "r²SCAN single point in our DFT code, 4 runs (293 atoms): 77 to 122 s each on 16 vCPUs (AMD EPYC 9755, Intel Xeon 6975P-C).", "r²SCAN relaxation of a reaction's end in our DFT code, 8 runs (293 atoms): 79 to 364 s each on 16 vCPUs (AMD EPYC, AMD EPYC 9755, Intel Xeon).", "r²SCAN elastic band in our DFT code (293 atoms): 598 s on 16 vCPUs (AMD EPYC).", "HSE06 relaxation in our DFT code (292 atoms): 520 s on 16 vCPUs (AMD EPYC).", "HSE06 single point with a search for lower states in our DFT code (292 atoms): 599 s on 32 vCPUs (AMD EPYC).", "HSE06 relaxation of a reaction's end in our DFT code, 2 runs (293 atoms): 671 to 742 s each on 16 vCPUs (Intel Xeon).", "HSE06 elastic band in our DFT code (293 atoms): 3,765 s on 32 vCPUs (AMD EPYC).", "HSE06 single point with a search for lower states in our DFT code, 3 runs (293 atoms): 37 to 41 s each on one H100.", "HISS single point with a search for lower states in our DFT code, 3 runs (293 atoms): 53 to 90 s each on one H100.", "HISS single point with a search for lower states in our DFT code (292 atoms): 620 s on 32 vCPUs (AMD EPYC).", "r²SCAN displacements of hydrogen in our DFT code, 2 runs (293 atoms): 691 to 817 s each on 16 vCPUs (AMD EPYC 9755, Intel Xeon)."]}